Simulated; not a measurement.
{"series": "Permittivity and gap: perovskite ASnO₃, as a (001) film at +1% biaxial strain", "what_changes": "A", "about": "These values are gathered from the members' own records, and the series may have further members that aren't given here. A pair of members is compared in the methods that have both. The methods disagree on it if two put it in opposite orders, each by more than any stated margin, and it's otherwise too close to tell if one is within that margin. Signs are counted likewise. A percentage is null where the mean size is within the margin. Agreement between methods doesn't show that they're right.", "quantities": [{"quantity": "1000 over the static permittivity normal to the film", "methods_and_checks": ["DFT in VASP at 0 K, in small ordered cells, from structures that the learned potential PET-MAD proposed. Each functional has its own relaxations. A ferroelectric cell's permittivity is that of one frozen domain. So a dopant or strain that makes it more polar can lower it here, and yet raise it at room temperature, by bringing the Curie point nearer. No such permittivity has a check against measurements. Of the checks against measurements that bear on such cells, r²SCAN+rVV10 passed 2 and missed 1, as the members' records say."], "members": [{"member": "Ba", "note": "Its own record lists a doubt.", "r²SCAN+rVV10": 56.5, "PBEsol": 49.1, "LDA": 51.8}, {"member": "Sr", "r²SCAN+rVV10": 63.2, "PBEsol": 57.0, "LDA": 61.0}], "agreement": {"margin": 0.6, "all methods": {"on_each_member's_sign": {"agree": 2, "disagree": 0}, "on_each_pair's_order": {"agree": 1, "disagree": 0}}, "PBEsol against r²SCAN+rVV10": {"on_each_member's_sign": {"agree": 2, "disagree": 0}, "on_each_pair's_order": {"agree": 1, "disagree": 0}, "mean_difference": -6.8, "mean_absolute_difference_as_percent_of_the_mean_size": 11.4, "mean_absolute_difference_in_changes_between_members_as_percent_of_their_mean_size": 17.9}, "LDA against r²SCAN+rVV10": {"on_each_member's_sign": {"agree": 2, "disagree": 0}, "on_each_pair's_order": {"agree": 1, "disagree": 0}, "mean_difference": -3.45, "mean_absolute_difference_as_percent_of_the_mean_size": 5.8, "mean_absolute_difference_in_changes_between_members_as_percent_of_their_mean_size": 37.3}}}, {"quantity": "1000 over the mean static permittivity", "methods_and_checks": ["DFT in VASP at 0 K, in small ordered cells, from structures that the learned potential PET-MAD proposed. Each functional has its own relaxations. A ferroelectric cell's permittivity is that of one frozen domain. So a dopant or strain that makes it more polar can lower it here, and yet raise it at room temperature, by bringing the Curie point nearer. No such permittivity has a check against measurements. Of the checks against measurements that bear on such cells, r²SCAN+rVV10 passed 2 and missed 1, as the members' records say."], "members": [{"member": "Ba", "note": "Its own record lists a doubt.", "r²SCAN+rVV10": 51.5, "PBEsol": 45.0, "LDA": 47.6}, {"member": "Sr", "r²SCAN+rVV10": 60.4, "PBEsol": 56.6, "LDA": 60.7}], "agreement": {"margin": 0.6, "all methods": {"on_each_member's_sign": {"agree": 2, "disagree": 0}, "on_each_pair's_order": {"agree": 1, "disagree": 0}}, "PBEsol against r²SCAN+rVV10": {"on_each_member's_sign": {"agree": 2, "disagree": 0}, "on_each_pair's_order": {"agree": 1, "disagree": 0}, "mean_difference": -5.15, "mean_absolute_difference_as_percent_of_the_mean_size": 9.2, "mean_absolute_difference_in_changes_between_members_as_percent_of_their_mean_size": 30.3}, "LDA against r²SCAN+rVV10": {"on_each_member's_sign": {"agree": 2, "disagree": 0}, "on_each_pair's_order": {"agree": 1, "disagree": 0}, "mean_difference": -1.8, "mean_absolute_difference_as_percent_of_the_mean_size": 3.8, "mean_absolute_difference_in_changes_between_members_as_percent_of_their_mean_size": 47.2}}}, {"quantity": "the permittivity between fields of ±1 MV/cm normal to the film", "methods_and_checks": ["DFT in VASP at 0 K, in small ordered cells, from structures that the learned potential PET-MAD proposed. Each functional has its own relaxations. For such cells it has no check against measurements."], "members": [{"member": "Ba", "note": "Its own record lists a doubt.", "r²SCAN+rVV10": 17.7, "PBEsol": 20.4, "LDA": 19.3}, {"member": "Sr", "r²SCAN+rVV10": 16.1, "PBEsol": 17.4, "LDA": 16.2}], "agreement": {"margin": 0.5, "all methods": {"on_each_member's_sign": {"agree": 2, "disagree": 0}, "on_each_pair's_order": {"agree": 1, "disagree": 0}}, "PBEsol against r²SCAN+rVV10": {"on_each_member's_sign": {"agree": 2, "disagree": 0}, "on_each_pair's_order": {"agree": 1, "disagree": 0}, "mean_difference": 2.0, "mean_absolute_difference_as_percent_of_the_mean_size": 11.8, "mean_absolute_difference_in_changes_between_members_as_percent_of_their_mean_size": 87.5}, "LDA against r²SCAN+rVV10": {"on_each_member's_sign": {"agree": 2, "disagree": 0}, "on_each_pair's_order": {"agree": 1, "disagree": 0}, "mean_difference": 0.85, "mean_absolute_difference_as_percent_of_the_mean_size": 5.0, "mean_absolute_difference_in_changes_between_members_as_percent_of_their_mean_size": 93.8}}}, {"quantity": "the gap, in eV", "methods_and_checks": ["DFT in VASP at 0 K, in small ordered cells, from structures that the learned potential PET-MAD proposed. Each functional has its own relaxations, but for the hybrids and any G₀W₀, which are on the r²SCAN+rVV10 structures. Of the checks against measurements that bear on such cells, HSE06 passed 1 and missed none, as the members' records say."], "members": [{"member": "Ba", "note": "Its own record lists a doubt.", "r²SCAN+rVV10": 1.44, "PBEsol": 0.88, "LDA": 1.11, "HSE06": 2.44, "dielectric-dependent hybrid": 2.66, "G₀W₀": 2.45}, {"member": "Sr", "r²SCAN+rVV10": 2.54, "PBEsol": 1.9, "LDA": 2.16, "HSE06": 3.49, "dielectric-dependent hybrid": 3.97}], "agreement": {"margin": 0.02, "all methods": {"on_each_member's_sign": {"agree": 2, "disagree": 0}, "on_each_pair's_order": {"agree": 1, "disagree": 0}}, "PBEsol against r²SCAN+rVV10": {"on_each_member's_sign": {"agree": 2, "disagree": 0}, "on_each_pair's_order": {"agree": 1, "disagree": 0}, "mean_difference": -0.6, "mean_absolute_difference_as_percent_of_the_mean_size": 30.2, "mean_absolute_difference_in_changes_between_members_as_percent_of_their_mean_size": 7.3}, "LDA against r²SCAN+rVV10": {"on_each_member's_sign": {"agree": 2, "disagree": 0}, "on_each_pair's_order": {"agree": 1, "disagree": 0}, "mean_difference": -0.355, "mean_absolute_difference_as_percent_of_the_mean_size": 17.8, "mean_absolute_difference_in_changes_between_members_as_percent_of_their_mean_size": 4.5}, "HSE06 against r²SCAN+rVV10": {"on_each_member's_sign": {"agree": 2, "disagree": 0}, "on_each_pair's_order": {"agree": 1, "disagree": 0}, "mean_difference": 0.975, "mean_absolute_difference_as_percent_of_the_mean_size": 49.0, "mean_absolute_difference_in_changes_between_members_as_percent_of_their_mean_size": 4.5}, "dielectric-dependent hybrid against r²SCAN+rVV10": {"on_each_member's_sign": {"agree": 2, "disagree": 0}, "on_each_pair's_order": {"agree": 1, "disagree": 0}, "mean_difference": 1.33, "mean_absolute_difference_as_percent_of_the_mean_size": 66.6, "mean_absolute_difference_in_changes_between_members_as_percent_of_their_mean_size": 19.1}}}]}